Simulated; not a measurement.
{"formula": "Tl2CdMnCl6", "space_group": "R-3", "property": "electric field gradients and quadrupole couplings", "method": {"name": "r²SCAN+U+rVV10 (U = 1.7 eV on Mn)", "program": "dft", "known_error": "In our tests on 74 crystals, none a known magnet or with a U, 83 quadrupole couplings lay typically 10% from the measured ones, but small ones can be far off, and in four salts with nearly degenerate d orbitals Fe's Mössbauer splittings were mostly 1.6 to 3 times too large."}, "notes": ["The gradients are for atoms at rest. Vzz is the tensor's principal value of largest size. A coupling is the size of eQVzz/h, for the isotope's tabulated quadrupole moment Q (Stone, IAEA, INDC(NDS)-0833, 2021).", "Spin–orbit coupling is left out, which can move the gradients at and beside Tl. In our tests it moved some heavy elements' by next to nothing, and Bi's in Bi₂Se₃ by over half.", "We haven't compared a gradient at Tl with measurement, so the known error doesn't cover it.", "The gradients are those of the magnetic state, whose order, uneven filling of the orbitals or slight distortion can give a site a gradient or an asymmetry that the structure's symmetry forbids. Where it makes a site's atoms differ, the largest is given. An NQR line leaves out the hyperfine field of that order, which would split it.", "The remaining notes are on the crystal's structure and ground state.", "In our tests on five chlorides and bromides, the gap in r²SCAN with a U was up to 1.5 eV too narrow.", "r²SCAN+U+rVV10 can choose the wrong magnetic order, or give one to a crystal that really has none."], "values": {"sites": {"Tl": {"Vzz_1e21_V_per_m2": 5.06, "asymmetry": 0.01}, "Cd": {"Vzz_1e21_V_per_m2": 1.14, "asymmetry": 0.04}, "Mn": {"Vzz_1e21_V_per_m2": 0.41, "asymmetry": 0.02, "isotope": "55Mn", "quadrupole_coupling_size_MHz": 3.26, "highest_NQR_line_MHz": 0.978}, "Cl": {"Vzz_1e21_V_per_m2": 9.53, "asymmetry": 0.07, "Vzz_axis": "along its bonds to Cd and Mn", "isotope": "35Cl", "quadrupole_coupling_size_MHz": 18.8, "highest_NQR_line_MHz": 9.42}}}, "structure": {"cell": {"a": 7.205, "c": 17.186}, "sites": [["Tl", "6c", 0, 0, 0.2513], ["Cd", "3a", 0, 0, 0], ["Mn", "3b", 0, 0, 0.5], ["Cl", "18f", 0.0072, 0.4468, 0.2491]], "relaxed_in": "r²SCAN+U+rVV10 (U = 1.7 eV on Mn)", "starting_structure": "a calculated one from the Alexandria database"}, "ground_state": {"method": "r²SCAN+U+rVV10", "program": "dft", "energy_above_hull_meV_per_atom": 25, "magnetic_order": "antiferromagnetic"}, "notes_on_the_results": {"notes": ["Among the atoms of Cl, Vzz lies along 3 different directions.", "By Löwdin's projections, Cl's p orbital along the axis of Vzz holds 1.81 electrons, and the two across it 1.89 each on average. These counts move charge from anions to cations, so they compare only between sites with like neighbours, and to about 0.03 electron. In our tests an imbalance of under 0.2 electron followed the gradient poorly."]}, "run_times": {"this_property": ["r²SCAN+U+rVV10 single point with electric field gradients (20 atoms, 108 k-points, spin-polarised): 80 s on 16 vCPUs (Intel Xeon).", "r²SCAN+U+rVV10 single point (20 atoms, 108 k-points, spin-polarised): 68 s on 16 vCPUs (Intel Xeon).", "Together these used 39 vCPU-minutes."]}}